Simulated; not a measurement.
{"formula": "Sr2Pd3GeSb4", "space_group": "P-4m2", "property": "orbital make-up of the electronic states", "method": {"name": "r²SCAN, with Löwdin's projections of the states", "program": "our DFT code", "known_error": "In our tests on 61 crystals, our DFT code and VASP agreed within 0.05 eV on a centre and 1 point on a share nine times in ten, but another choice of orbitals often changes a share by 10 to 60% of itself, and typically moves a centre by 0.1 eV, or by 0.3 for an early metal's d and 0.7 for a metal's p."}, "notes": ["Our DFT code projects the states on free atoms' orbitals, made orthogonal by Löwdin's method, and our own script averages over energy, so counts and shares are approximate.", "A shell's centre is the mean energy of the middle 80% of its filled states, over all its element's atoms, and its marks are the means around their 10% and 90% points. Its count includes its share of the bonds, so a formally empty shell has one too.", "Energies are from the Fermi level, and states are counted down to −12 eV, or −17 for Ge 4s, Ge 4p, Sb 5s and Sb 5p. A shell may have gaps between its marks, so its centre is a mean and needn't be a level. Weight in a distant band can pull a mark far out, and the centre too.", "Densities of states are of both spins, and are converged to about 5%, except beside narrow peaks and in dips. Those at the Fermi level are averaged over about 0.1 eV, so beside a steep edge they take in its tail.", "The rest of the states lies in shells that aren't named, such as most elements' outer s, or in no orbital, as between the atoms. Most metals' empty p shells aren't projected on, so their neighbours' counts and shares take in part of that weight.", "The empty d shell of Sr is projected on for the shares, and not for the counts.", "The d shell of Sr is wide enough to take in part of the neighbours' states, so its weight at the Fermi level can be too high.", "These states are calculated without spin–orbit coupling, which would split Sb 5p."], "structure": {"cell": {"a": 4.767, "c": 10.679}, "sites": [["Sr", "2g", 0, 0.5, 0.2496], ["Pd", "1a", 0, 0, 0], ["Pd", "2g", 0, 0.5, 0.6217], ["Ge", "1b", 0.5, 0.5, 0], ["Sb", "1c", 0.5, 0.5, 0.5], ["Sb", "1d", 0, 0, 0.5], ["Sb", "2g", 0, 0.5, 0.868]], "relaxed_in": "r²SCAN", "starting_structure": "a calculated one from the Alexandria database"}, "values": {"filled_shells": {"Pd 4d": {"electrons_per_atom": 9.4, "centre_eV": -3.33, "lower_mark_eV": -4.8, "upper_mark_eV": -1.8}, "Ge 4s": {"electrons_per_atom": 1.7, "centre_eV": -8.34, "lower_mark_eV": -11.8, "upper_mark_eV": -2.0}, "Ge 4p": {"electrons_per_atom": 2.7, "centre_eV": null, "lower_mark_eV": null, "upper_mark_eV": -1.0}, "Sb 5s": {"electrons_per_atom": 1.7, "centre_eV": -9.7, "lower_mark_eV": -11.5, "upper_mark_eV": -3.5}, "Sb 5p": {"electrons_per_atom": 3.7, "centre_eV": -3.39, "lower_mark_eV": -6.2, "upper_mark_eV": -0.7}}, "states_at_the_fermi_level_per_eV_per_atom": 0.34, "mean_states_per_eV_per_atom_in_ranges_from_the_fermi_level": {"−1.5 to 0 eV": 0.46, "−0.3 to 0 eV": 0.35, "0 to 0.3 eV": 0.37, "0 to 1.5 eV": 0.31}, "shares_at_the_fermi_level_percent": {"Sb 5p": 46, "Pd 4d": 23, "Sr 4d": 11, "Ge 4p": 6, "Sb 5s": 5, "Ge 4s": 2, "the rest": 7}, "states_at_the_fermi_level_per_eV_per_atom_of_its_element": {"Sr 4d": 0.18, "Pd 4d": 0.26, "Ge 4s": 0.081, "Ge 4p": 0.22, "Sb 5s": 0.039, "Sb 5p": 0.39}}, "ground_state": {"method": "r²SCAN", "program": "our DFT code", "energy_above_hull_meV_per_atom": 76, "magnetic_order": "none"}, "notes_on_the_results": {"notes": ["Part of Ge 4p lies far down, among the s bands, which pull its lower mark down to −9.6 eV, and can pull its centre too, which comes out at −4.07 eV, so neither is given as a value.", "Within 1.5 eV of the Fermi level the density of states, per eV and atom and averaged over about 0.1 eV, is highest (0.57) at the lower end of that range. Within 1.5 eV of the Fermi level it is lowest (0.21) at +1.30 eV."]}, "run_times": {"this_property": ["Our DFT code, r²SCAN single point with density of states, 2 runs (10 atoms, 256 k-points, 1,176-point k-mesh for the density of states): 41 to 47 s each on 16 vCPUs (AMD EPYC).", "Of these, the runs added for the analysis of the shells (methods run: r²SCAN) used 13 vCPU-minutes.", "Of these, the runs added for the analysis of the Fermi level (methods run: r²SCAN) used 11 vCPU-minutes.", "A calculation may also rest on runs that weren't added for it."]}}